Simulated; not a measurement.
{"formula": "Rb2TlTaO4", "space_group": "I-4", "property": "spin–orbit splittings at the band edges", "method": {"name": "r²SCAN with spin–orbit coupling", "program": "dft", "known_error": "In our tests on 11 semiconductors with no atom heavier than tellurium, r²SCAN's split-off energies were typically 5% under the measured ones (in Carrier and Wei, arXiv:cond-mat/0403409), while its gaps are usually too narrow, and its spin splittings have had only one test against measurement (Sakano et al., arXiv:1205.3005)."}, "notes": ["The bands, and so the gap, were made self-consistent with spin–orbit coupling, with no atom moved.", "Coordinates of k are in the reciprocal axes of the conventional cell.", "The remaining notes are on the crystal's structure and ground state.", "In a wide-gap oxide of Ti, V, Nb, Ta, Mo or W, the gap in r²SCAN is typically 0 to 15% below the measured edge of absorption, by our tests.", "With spin–orbit coupling a gap in r²SCAN is usually too narrow, so it needn't be nearer the real one than the gap without."], "values": {"r²SCAN_gap_without_the_coupling_eV": 3.1, "r²SCAN_gap_with_the_coupling_eV": 2.93, "valence_top_at": "zone-boundary point k = (0.5, 0.5, 0.5)", "conduction_bottom_at": "near k = (0, 0, 0.54)", "valence_spin_splitting_meV": 79, "conduction_spin_splitting_meV": 0}, "structure": {"cell": {"a": 6.815, "c": 7.648}, "sites": [["Rb", "2a", 0, 0, 0], ["Rb", "2c", 0, 0.5, 0.25], ["Tl", "2b", 0, 0, 0.5], ["Ta", "2d", 0, 0.5, 0.75], ["O", "8g", 0.1521, 0.3364, 0.6106]], "relaxed_in": "r²SCAN", "starting_structure": "a calculated one from the Alexandria database"}, "ground_state": {"method": "r²SCAN", "program": "dft", "energy_above_hull_meV_per_atom": 71, "magnetic_order": "none"}, "notes_on_the_results": {"notes": ["Without the coupling, neither edge is a threefold level that lies clear of the other bands, so no split-off energy is given.", "Spins at the valence edge: the band's two branches lie 79 meV apart, with their spins along [0 0 1]. The edge is a valley away from the k-points at which time reversal makes them meet, so it has no linear coefficient. Of such points the band comes nearest to the edge at the zone-boundary point k = (0.5, 0.5, 0), 68 meV lower, near which its branches part by 2αk, with α of 0.15 eV Å along [0 0 1], 0.08 along [1 −1 0], and next to nothing at right angles to both.", "Spins at the conduction edge: the band's two branches lie within 1 meV of each other. The edge is a valley away from the k-points at which time reversal makes them meet, so it has no linear coefficient. Of such points the band comes nearest to the edge at the zone-boundary point k = (0.5, 0, 0.5), 211 meV higher, near which its branches part by 2αk, with α of 0.21 eV Å roughly along [1 1 3], 0.09 roughly along [1 −3 0], and next to nothing at right angles to both."]}, "run_times": {"this_property": ["r²SCAN+SOC single point with band energies (8 atoms, 4×4×4 k-mesh, with a search for the band edges over many further k-points): 19 s on 16 vCPUs (Intel Xeon)."]}}